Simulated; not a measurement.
{"formula": "Y2MgPtO6", "space_group": "P2_1/c", "property": "relaxed structure and formation energy", "method": {"name": "r²SCAN", "program": "dft", "known_error": "On oxides and halides in our tests, it missed measured formation enthalpies by 0.07 eV per atom and volumes by 1% on average. Its competing phases and elements may have used any of our builds. Put on one zero, their energies agreed within 0.13 meV per atom in nine of ten, but about one magnetic run in fifty ended in another state."}, "notes": ["A learned potential took the relaxation's first steps, and DFT finished it. No distortion of lower symmetry was looked for, except any that an order of spins or orbitals brings, so the crystal may be unstable against one.", "The values with spin–orbit coupling rest on a further run, with no atom moved. All the others leave it out.", "The hull is built from a list of measured and predicted phases of these elements, in the same method. Most of those were relaxed by a learned potential and then loosely by DFT, which in a few left the potential's cell as it was.", "In our tests the cohesive energies of 22 transition metals missed by 0.4 eV per atom on average, and a compound carries its elements' errors in proportion.", "A label such as O1 counts that element's sites, in the structure's order.", "Our list of phases has no other structure of this formula, so none was compared.", "In our tests on compounds of Rh, Ir, Pd, Pt or Au with oxygen or a halogen, the gap in r²SCAN was typically 30 to 50% narrower than HSE06's, which may itself be too wide."], "structure": {"cell": {"a": 5.308, "b": 5.665, "c": 9.271, "beta": 124.46}, "sites": [["Y", "4e", 0.271, 0.0727, 0.7496], ["Mg", "2a", 0, 0, 0], ["Pt", "2d", 0.5, 0, 0.5], ["O", "4e", 0.1326, 0.0463, 0.2525], ["O", "4e", 0.2491, 0.6936, 0.0591], ["O", "4e", 0.3749, 0.1969, 0.06]], "relaxed_in": "r²SCAN", "before_relaxation": {"source": "a guess, made by putting other elements into another crystal's structure, and relaxing or resizing it with learned potentials", "space_group": "P2_1/c", "cell": {"a": 5.318, "b": 5.645, "c": 9.294, "beta": 124.5}, "sites": [["Y", "4e", 0.2704, 0.0712, 0.7495], ["Mg", "2a", 0, 0, 0], ["Pt", "2d", 0.5, 0, 0.5], ["O", "4e", 0.135, 0.0436, 0.2524], ["O", "4e", 0.2485, 0.6935, 0.0582], ["O", "4e", 0.3739, 0.1965, 0.0593]]}}, "values": {"formation_energy_eV_per_atom": -2.778, "energy_above_hull_meV_per_atom": 20, "cohesive_energy_eV_per_atom": 6.05, "band_gap_eV": 2.65, "gap_is_direct": true, "least_direct_gap_eV": 2.65, "density_g_per_cm3": 7.13, "volume_Å3_per_atom": 11.49, "magnetic_order": "none", "formation_energy_with_spin_orbit_eV_per_atom": -2.787, "band_gap_with_spin_orbit_eV": 2.56, "least_direct_gap_with_spin_orbit_eV": 2.56, "dimensions_of_bonding": 3, "is_polar": false, "nearest_neighbours_Å": {"Pt–O": 2.02, "Mg–O": 2.04, "Y–O": 2.24}, "neighbours": {"Y": "8 O at 2.24 to 2.71 Å [1 more O at 3.25 Å]", "Mg": "6 O (2 at 2.04 and 4 at 2.06 Å) [MgO₆ octahedron]", "Pt": "6 O (2 at 2.02 and 4 at 2.03 Å) [PtO₆ octahedron, angles 87 to 93°]", "O1": "1 Pt at 2.02 Å, 1 Mg at 2.04 Å and 2 Y at 2.24 and 2.28 Å", "O2": "1 Pt at 2.03 Å, 1 Mg at 2.06 Å and 3 Y (1 at 2.28, 1 at 2.50 and 1 at 2.71 Å)", "O3": "1 Pt at 2.03 Å, 1 Mg at 2.06 Å and 3 Y (1 at 2.29, 1 at 2.49 and 1 at 2.70 Å)"}, "shortest_distances_of_other_pairs_Å": {"Y–Mg": 3.08, "Y–Pt": 3.09, "Y–Y": 3.73, "Mg–Pt": 3.82}, "lowest_mixture_of_other_formulas": [{"formula": "Y2Pt2O7", "space_group": "Fd-3m", "share_of_atoms": 0.55, "formation_energy_eV_per_atom": -2.247, "structure_is_from": "the Materials Project"}, {"formula": "Y2O3", "space_group": "Ia-3", "share_of_atoms": 0.25, "formation_energy_eV_per_atom": -3.871, "structure_is_from": "the Materials Project"}, {"formula": "MgO", "space_group": "Fm-3m", "share_of_atoms": 0.2, "formation_energy_eV_per_atom": -2.973, "structure_is_from": "the Materials Project"}], "energy_above_that_mixture_meV_per_atom": 20}, "notes_on_the_results": {"notes": ["Through its 8 O, Y shares faces with 1 Mg and 1 Pt, edges with 4 Y, 2 Mg and 2 Pt, and corners with 6 Y, 1 Mg and 1 Pt. Through its 6 O, Mg shares faces with 2 Y, edges with 4 Y, and corners with 2 Y and 6 Pt. Through its 6 O, Pt shares faces with 2 Y, edges with 4 Y, and corners with 2 Y and 6 Mg.", "The formation energy is relative to hcp Y (ferromagnetic in r²SCAN, unlike the real metal; the moments lower that metal by about 40 meV per Y atom), hcp Mg, fcc Pt and O₂ molecules.", "The relaxed crystal is itself among the listed phases, one built by analogy with a form of Gd₂MgPtO₆.", "No moments survive from a start with parallel spins.", "The band gap is direct, at the zone-boundary point k = (0.5, 0.5, −0.5). Here k is in the reciprocal axes of the conventional cell."]}, "run_times": {"relaxation_and_ground_state": ["The learned potential PET-MAD, first guess at the structure, which DFT may not use (20 atoms): 15 s on 4 vCPUs (AMD EPYC).", "r²SCAN single point, 2 runs (20 atoms): 8 s (24 k-points) and 11 s (36 k-points, spin-polarised) on 4 vCPUs (AMD EPYC).", "r²SCAN single point (20 atoms, 168 k-points): 13 s on 16 vCPUs (AMD EPYC).", "r²SCAN relaxation (20 atoms, 36 k-points, 5 steps): 8 s on 16 vCPUs (AMD EPYC).", "r²SCAN single point with band energies (20 atoms, 48 k-points, bands at 99 k-points): 11 s on 16 vCPUs (AMD EPYC).", "r²SCAN single point with band energies (20 atoms, 48 k-points, bands at 5 k-points): 12 s on 4 vCPUs (AMD EPYC).", "r²SCAN+SOC single point with band energies (20 atoms, 24 k-points, bands at 11 k-points): 12 s on 16 vCPUs (AMD EPYC).", "Together these used 15 vCPU-minutes."]}}